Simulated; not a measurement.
{"material": "amorphous Ca₀.₇Y₀.₃O₀.₈₄N₀.₂₁ on GaN", "family": "amorphous insulators on GaN and silicon carbide", "design": {"channel": "GaN", "host": "Ca", "guest": "Y", "share": 0.3, "nitrogen": 0.2}, "what": "one periodic stack of amorphous Ca₀.₇Y₀.₃O₀.₈₄N₀.₂₁ and GaN(0001), with two interfaces", "formula": "Ca39Ga120Y17H18N133O54", "method": "Quenched from the melt with the learned potential PET-MAD, and partly relaxed in r²SCAN with the channel's inner planes held. The barriers use this stack's line-up, HSE06 edges for the channel, and dielectric-dependent PBE0 edges for the vibrating glass. The channel is two mirrored halves, whose backs are capped with hydrogen and face each other across a gap.", "check_against_measurements": {"summary": "Barriers for holes were compared with 18 photoemission values from three groups, mostly of simple oxides on GaN. A change of insulator within one group's values was 0.63 eV off, against 1.03 eV for predicting no change, but among the metal oxides alone it was hardly better than predicting no change. Barriers for electrons failed the same check (1.6 eV off, no better than no change), and oxynitrides, the interface's own dipole and the other properties are unchecked.", "properties": {"barrier for holes": {"bar": "missed, with an error in a change of 0.63 eV, where 0.5 was allowed and predicting no change gives 1.03", "least_change_taken_as_resolved": "0.65 eV"}}, "failed": {"barrier for electrons": "an error in a change of 1.63 eV, against a bar of 0.50 and 1.60 for predicting no change"}}, "known_limit": "Against 12 measured cases on GaN and SiC, ten of this method's conduction edges were within about 0.8 eV, as often high as low. MgO's was about 3 eV too low, and that of an oxide of Al and Ti 1.5 eV too high. So a change in the barrier for electrons between insulators was no better than predicting none.", "caveats": ["By our own rule, a cell is partly crystallised if its cations' strongest Bragg peak is over half a perfect crystal's. Glassy ones have 0.15 to 0.4 of it, and some lie between.", "The hybrid's gaps of these glasses can miss those of real films by about 2 eV either way. Silica's is 9.9 eV against a measured 8.9 (Afanas'ev and Stesmans, 2000), and MgO's barriers on GaN are 2.3 eV for holes and 0.1 for electrons, against a measured 1.2 and 2.8 (Supardan and colleagues, 2019)."], "quench_ps": 13.8, "partly_crystallised": false, "strongest_bragg_peak_of_the_cations": 0.363, "barriers_ev": {"electrons": -0.166, "holes": -0.036}, "r2scan_gap_at_one_k_point_ev": 0.15, "largest_force_left_ev_angstrom": 0.06, "structure_from_learned_potential": {"lattice_angstrom": [[9.567, 5.524, 0.0], [-9.567, 5.524, 0.0], [0.0, 0.0, 51.062]], "sites_fractional": [["Ga", 0.0198, 0.4968, 0.5496], ["Ga", 0.151, 0.8274, 0.5512], ["Ga", 0.0156, 0.0301, 0.5503], ["Ga", 0.1627, 0.3485, 0.5491], ["Ga", 0.3467, 0.6986, 0.5496], ["Ga", 0.3514, 0.1625, 0.5513], ["Ga", 0.4833, 0.4917, 0.5499], ["Ga", 0.6817, 0.8305, 0.5501], ["Ga", 0.4858, 0.9824, 0.5522], ["Ga", 0.6769, 0.3551, 0.5509], ["Ga", 0.8431, 0.6734, 0.5451], ["Ga", 0.817, 0.1617, 0.5498], ["N", 0.1695, 0.6726, 0.5364], ["N", 0.3252, 0.9885, 0.5369], ["N", 0.1869, 0.1867, 0.5383], ["N", 0.3307, 0.5149, 0.5377], ["N", 0.5226, 0.8426, 0.5352], ["N", 0.5044, 0.3383, 0.5374], ["N", 0.6641, 0.6555, 0.5378], ["N", 0.8388, 0.0062, 0.5379], ["N", 0.6534, 0.1694, 0.5394], ["N", 0.8512, 0.5085, 0.5371], ["N", 0.9984, 0.8502, 0.5365], ["N", 0.9889, 0.3211, 0.5352], ["Ga", 0.1671, 0.6678, 0.4986], ["Ga", 0.3326, 0.9982, 0.499], ["Ga", 0.1702, 0.1695, 0.4992], ["Ga", 0.3329, 0.5024, 0.4988], ["Ga", 0.5028, 0.8349, 0.4981], ["Ga", 0.5003, 0.3335, 0.499], ["Ga", 0.665, 0.6654, 0.4985], ["Ga", 0.8341, 0.0008, 0.4991], ["Ga", 0.6637, 0.1662, 0.4998], ["Ga", 0.8356, 0.4996, 0.4983], ["Ga", 0.0019, 0.837, 0.4981], ["Ga", 0.9983, 0.3314, 0.4977], ["N", 0.0, 0.5, 0.4861], ["N", 0.1667, 0.8333, 0.4861], ["N", 0.0, 0.0, 0.4861], ["N", 0.1667, 0.3333, 0.4861], ["N", 0.3333, 0.6667, 0.4861], ["N", 0.3333, 0.1667, 0.4861], ["N", 0.5, 0.5, 0.4861], ["N", 0.6667, 0.8333, 0.4861], ["N", 0.5, 0.0, 0.4861], ["N", 0.6667, 0.3333, 0.4861], ["N", 0.8333, 0.6667, 0.4861], ["N", 0.8333, 0.1667, 0.4861], ["Ga", 0.0, 0.5, 0.4478], ["Ga", 0.1667, 0.8333, 0.4478], ["Ga", 0.0, 0.0, 0.4478], ["Ga", 0.1667, 0.3333, 0.4478], ["Ga", 0.3333, 0.6667, 0.4478], ["Ga", 0.3333, 0.1667, 0.4478], ["Ga", 0.5, 0.5, 0.4478], ["Ga", 0.6667, 0.8333, 0.4478], ["Ga", 0.5, 0.0, 0.4478], ["Ga", 0.6667, 0.3333, 0.4478], ["Ga", 0.8333, 0.6667, 0.4478], ["Ga", 0.8333, 0.1667, 0.4478], ["N", 0.1667, 0.6667, 0.4352], ["N", 0.3333, 1.0, 0.4352], ["N", 0.1667, 0.1667, 0.4352], ["N", 0.3333, 0.5, 0.4352], ["N", 0.5, 0.8333, 0.4352], ["N", 0.5, 0.3333, 0.4352], ["N", 0.6667, 0.6667, 0.4352], ["N", 0.8333, 1.0, 0.4352], ["N", 0.6667, 0.1667, 0.4352], ["N", 0.8333, 0.5, 0.4352], ["N", 0.0, 0.8333, 0.4352], ["N", 1.0, 0.3333, 0.4352], ["Ga", 0.1667, 0.6667, 0.3969], ["Ga", 0.3333, 1.0, 0.3969], ["Ga", 0.1667, 0.1667, 0.3969], ["Ga", 0.3333, 0.5, 0.3969], ["Ga", 0.5, 0.8333, 0.3969], ["Ga", 0.5, 0.3333, 0.3969], ["Ga", 0.6667, 0.6667, 0.3969], ["Ga", 0.8333, 1.0, 0.3969], ["Ga", 0.6667, 0.1667, 0.3969], ["Ga", 0.8333, 0.5, 0.3969], ["Ga", 0.0, 0.8333, 0.3969], ["Ga", 1.0, 0.3333, 0.3969], ["N", 0.0, 0.5, 0.3844], ["N", 0.1667, 0.8333, 0.3844], ["N", 0.0, 0.0, 0.3844], ["N", 0.1667, 0.3333, 0.3844], ["N", 0.3333, 0.6667, 0.3844], ["N", 0.3333, 0.1667, 0.3844], ["N", 0.5, 0.5, 0.3844], ["N", 0.6667, 0.8333, 0.3844], ["N", 0.5, 0.0, 0.3844], ["N", 0.6667, 0.3333, 0.3844], ["N", 0.8333, 0.6667, 0.3844], ["N", 0.8333, 0.1667, 0.3844], ["Ga", 0.0, 0.5, 0.346], ["Ga", 0.1667, 0.8333, 0.346], ["Ga", 0.0, 0.0, 0.346], ["Ga", 0.1667, 0.3333, 0.346], ["Ga", 0.3333, 0.6667, 0.346], ["Ga", 0.3333, 0.1667, 0.346], ["Ga", 0.5, 0.5, 0.346], ["Ga", 0.6667, 0.8333, 0.346], ["Ga", 0.5, 0.0, 0.346], ["Ga", 0.6667, 0.3333, 0.346], ["Ga", 0.8333, 0.6667, 0.346], ["Ga", 0.8333, 0.1667, 0.346], ["N", 0.1667, 0.6667, 0.3335], ["N", 0.3333, 1.0, 0.3335], ["N", 0.1667, 0.1667, 0.3335], ["N", 0.3333, 0.5, 0.3335], ["N", 0.5, 0.8333, 0.3335], ["N", 0.5, 0.3333, 0.3335], ["N", 0.6667, 0.6667, 0.3335], ["N", 0.8333, 1.0, 0.3335], ["N", 0.6667, 0.1667, 0.3335], ["N", 0.8333, 0.5, 0.3335], ["N", 0.0, 0.8333, 0.3335], ["N", 1.0, 0.3333, 0.3335], ["H", 0.3333, 1.0, 0.3135], ["H", 0.1667, 0.1667, 0.3135], ["H", 0.3333, 0.5, 0.3135], ["H", 0.5, 0.8333, 0.3135], ["H", 0.6667, 0.6667, 0.3135], ["H", 0.6667, 0.1667, 0.3135], ["H", 0.8333, 0.5, 0.3135], ["H", 0.0, 0.8333, 0.3135], ["H", 1.0, 0.3333, 0.3135], ["Ga", 0.998, 0.4936, 0.0009], ["Ga", 0.1614, 0.8481, 0.0011], ["Ga", 0.0184, 0.9959, 0.0018], ["Ga", 0.1669, 0.3261, 0.0011], ["Ga", 0.3239, 0.6644, 0.9982], ["Ga", 0.3127, 0.1441, 0.9982], ["Ga", 0.5009, 0.5053, 0.9962], ["Ga", 0.6774, 0.8475, 0.994], ["Ga", 0.4919, 0.9902, 0.9998], ["Ga", 0.6606, 0.327, 0.9968], ["Ga", 0.8395, 0.6613, 0.0018], ["Ga", 0.8388, 0.1661, 0.0071], ["N", 0.1605, 0.6709, 0.0111], ["N", 0.3368, 0.9986, 0.0145], ["N", 0.1692, 0.1674, 0.0152], ["N", 0.3329, 0.5008, 0.0106], ["N", 0.5015, 0.8275, 0.0104], ["N", 0.491, 0.3266, 0.0078], ["N", 0.6705, 0.6707, 0.0093], ["N", 0.8438, 0.9998, 0.0116], ["N", 0.666, 0.162, 0.0103], ["N", 0.8262, 0.4875, 0.0124], ["N", 0.9932, 0.8258, 0.0159], ["N", 0.0043, 0.3326, 0.0144], ["Ga", 0.1667, 0.6682, 0.0504], ["Ga", 0.3337, 0.0003, 0.0518], ["Ga", 0.1675, 0.1671, 0.0522], ["Ga", 0.3343, 0.5008, 0.05], ["Ga", 0.5006, 0.8319, 0.0496], ["Ga", 0.4978, 0.3323, 0.0491], ["Ga", 0.6668, 0.6678, 0.0493], ["Ga", 0.8341, 0.9968, 0.0511], ["Ga", 0.6645, 0.1664, 0.051], ["Ga", 0.8321, 0.4981, 0.0509], ["Ga", 0.9994, 0.8322, 0.0528], ["Ga", 0.0024, 0.3348, 0.0525], ["N", 0.0, 0.5, 0.0634], ["N", 0.1667, 0.8333, 0.0634], ["N", 0.0, 0.0, 0.0634], ["N", 0.1667, 0.3333, 0.0634], ["N", 0.3333, 0.6667, 0.0634], ["N", 0.3333, 0.1667, 0.0634], ["N", 0.5, 0.5, 0.0634], ["N", 0.6667, 0.8333, 0.0634], ["N", 0.5, 0.0, 0.0634], ["N", 0.6667, 0.3333, 0.0634], ["N", 0.8333, 0.6667, 0.0634], ["N", 0.8333, 0.1667, 0.0634], ["Ga", 0.0, 0.5, 0.1017], ["Ga", 0.1667, 0.8333, 0.1017], ["Ga", 0.0, 0.0, 0.1017], ["Ga", 0.1667, 0.3333, 0.1017], ["Ga", 0.3333, 0.6667, 0.1017], ["Ga", 0.3333, 0.1667, 0.1017], ["Ga", 0.5, 0.5, 0.1017], ["Ga", 0.6667, 0.8333, 0.1017], ["Ga", 0.5, 0.0, 0.1017], ["Ga", 0.6667, 0.3333, 0.1017], ["Ga", 0.8333, 0.6667, 0.1017], ["Ga", 0.8333, 0.1667, 0.1017], ["N", 0.1667, 0.6667, 0.1143], ["N", 0.3333, 1.0, 0.1143], ["N", 0.1667, 0.1667, 0.1143], ["N", 0.3333, 0.5, 0.1143], ["N", 0.5, 0.8333, 0.1143], ["N", 0.5, 0.3333, 0.1143], ["N", 0.6667, 0.6667, 0.1143], ["N", 0.8333, 1.0, 0.1143], ["N", 0.6667, 0.1667, 0.1143], ["N", 0.8333, 0.5, 0.1143], ["N", 0.0, 0.8333, 0.1143], ["N", 1.0, 0.3333, 0.1143], ["Ga", 0.1667, 0.6667, 0.1526], ["Ga", 0.3333, 1.0, 0.1526], ["Ga", 0.1667, 0.1667, 0.1526], ["Ga", 0.3333, 0.5, 0.1526], ["Ga", 0.5, 0.8333, 0.1526], ["Ga", 0.5, 0.3333, 0.1526], ["Ga", 0.6667, 0.6667, 0.1526], ["Ga", 0.8333, 1.0, 0.1526], ["Ga", 0.6667, 0.1667, 0.1526], ["Ga", 0.8333, 0.5, 0.1526], ["Ga", 0.0, 0.8333, 0.1526], ["Ga", 1.0, 0.3333, 0.1526], ["N", 0.0, 0.5, 0.1651], ["N", 0.1667, 0.8333, 0.1651], ["N", 0.0, 0.0, 0.1651], ["N", 0.1667, 0.3333, 0.1651], ["N", 0.3333, 0.6667, 0.1651], ["N", 0.3333, 0.1667, 0.1651], ["N", 0.5, 0.5, 0.1651], ["N", 0.6667, 0.8333, 0.1651], ["N", 0.5, 0.0, 0.1651], ["N", 0.6667, 0.3333, 0.1651], ["N", 0.8333, 0.6667, 0.1651], ["N", 0.8333, 0.1667, 0.1651], ["Ga", 0.0, 0.5, 0.2035], ["Ga", 0.1667, 0.8333, 0.2035], ["Ga", 0.0, 0.0, 0.2035], ["Ga", 0.1667, 0.3333, 0.2035], ["Ga", 0.3333, 0.6667, 0.2035], ["Ga", 0.3333, 0.1667, 0.2035], ["Ga", 0.5, 0.5, 0.2035], ["Ga", 0.6667, 0.8333, 0.2035], ["Ga", 0.5, 0.0, 0.2035], ["Ga", 0.6667, 0.3333, 0.2035], ["Ga", 0.8333, 0.6667, 0.2035], ["Ga", 0.8333, 0.1667, 0.2035], ["N", 0.1667, 0.6667, 0.216], ["N", 0.3333, 1.0, 0.216], ["N", 0.1667, 0.1667, 0.216], ["N", 0.3333, 0.5, 0.216], ["N", 0.5, 0.8333, 0.216], ["N", 0.5, 0.3333, 0.216], ["N", 0.6667, 0.6667, 0.216], ["N", 0.8333, 1.0, 0.216], ["N", 0.6667, 0.1667, 0.216], ["N", 0.8333, 0.5, 0.216], ["N", 0.0, 0.8333, 0.216], ["N", 1.0, 0.3333, 0.216], ["H", 0.3333, 1.0, 0.236], ["H", 0.1667, 0.1667, 0.236], ["H", 0.3333, 0.5, 0.236], ["H", 0.5, 0.8333, 0.236], ["H", 0.6667, 0.6667, 0.236], ["H", 0.6667, 0.1667, 0.236], ["H", 0.8333, 0.5, 0.236], ["H", 0.0, 0.8333, 0.236], ["H", 1.0, 0.3333, 0.236], ["O", 0.6891, 0.3522, 0.7447], ["Y", 0.4073, 0.8003, 0.6594], ["Ca", 0.0679, 0.9468, 0.7767], ["Ca", 0.7034, 0.8054, 0.8347], ["O", 0.7344, 0.5523, 0.9152], ["O", 0.5379, 0.0301, 0.6405], ["O", 0.4079, 0.4813, 0.7405], ["O", 0.0191, 0.5079, 0.9108], ["Y", 0.282, 0.9102, 0.6057], ["Ca", 0.5807, 0.2497, 0.8687], ["Y", 0.7393, 0.8099, 0.6598], ["O", 0.9199, 0.8954, 0.811], ["Y", 0.7385, 0.4861, 0.6635], ["O", 0.846, 0.0251, 0.6387], ["Y", 0.517, 0.7026, 0.7144], ["Ca", 0.4473, 0.426, 0.8307], ["N", 0.7172, 0.9007, 0.9563], ["O", 0.206, 0.0462, 0.6354], ["Ca", 0.8768, 0.2248, 0.8864], ["O", 0.2083, 0.7158, 0.6381], ["Ca", 0.2465, 0.3101, 0.8845], ["N", 0.0833, 0.4521, 0.583], ["Ca", 0.0948, 0.1503, 0.662], ["O", 0.8954, 0.6681, 0.9665], ["O", 0.4632, 0.9827, 0.964], ["O", 0.865, 0.3396, 0.6347], ["Ca", 0.5214, 0.3735, 0.9339], ["O", 0.3843, 0.1645, 0.741], ["O", 0.8192, 0.3451, 0.857], ["O", 0.4254, 0.462, 0.586], ["O", 0.7308, 0.8091, 0.5852], ["O", 0.0002, 0.962, 0.6903], ["O", 0.8387, 0.6939, 0.6382], ["Ca", 0.6374, 0.5804, 0.605], ["O", 0.7758, 0.0286, 0.8543], ["Ca", 0.5193, 0.3775, 0.718], ["O", 0.6581, 0.2787, 0.6836], ["Ca", 0.9605, 0.564, 0.6033], ["Ca", 0.3105, 0.584, 0.604], ["O", 0.1438, 0.2815, 0.9659], ["Ca", 0.108, 0.6713, 0.7741], ["O", 0.7242, 0.4364, 0.5859], ["Ca", 0.0723, 0.8025, 0.6641], ["O", 0.2819, 0.6513, 0.9618], ["Y", 0.2597, 0.6406, 0.8859], ["O", 0.0858, 0.1453, 0.7446], ["Ca", 0.8933, 0.5511, 0.8787], ["N", 0.0754, 0.7919, 0.5865], ["Ca", 0.8747, 0.3958, 0.7156], ["O", 0.6187, 0.5729, 0.6855], ["N", 0.3271, 0.6096, 0.6883], ["O", 0.9481, 0.567, 0.6811], ["Ca", 0.9538, 0.8977, 0.6058], ["O", 0.0509, 0.2267, 0.9115], ["O", 0.0817, 0.4904, 0.7406], ["Ca", 0.0217, 0.0832, 0.9458], ["Ca", 0.3915, 0.0807, 0.8133], ["Ca", 0.7133, 0.3837, 0.7901], ["N", 0.4725, 0.707, 0.8631], ["Ca", 0.6288, 0.2283, 0.6057], ["Y", 0.1934, 0.0248, 0.7164], ["Ca", 0.7458, 0.7103, 0.948], ["Y", 0.3069, 0.2435, 0.6076], ["O", 0.3128, 0.5122, 0.9105], ["N", 0.4571, 0.8119, 0.7432], ["O", 0.1238, 0.846, 0.7427], ["O", 0.5453, 0.7649, 0.8023], ["Ca", 0.3643, 0.7631, 0.8259], ["Ca", 0.0795, 0.4826, 0.6611], ["Ca", 0.1976, 0.3955, 0.7146], ["N", 0.3993, 0.1365, 0.5868], ["O", 0.5795, 0.1086, 0.7864], ["Ca", 0.4696, 0.7109, 0.9401], ["O", 0.1797, 0.8743, 0.8041], ["Ca", 0.2997, 0.2771, 0.7667], ["O", 0.9822, 0.4351, 0.9663], ["Y", 0.985, 0.7453, 0.8282], ["O", 0.3122, 0.2699, 0.6879], ["Ca", 0.2383, 0.7413, 0.7193], ["O", 0.9111, 0.245, 0.8057], ["N", 0.9588, 0.2479, 0.6893], ["O", 0.2137, 0.589, 0.7999], ["O", 0.786, 0.6631, 0.8544], ["O", 0.7804, 0.1241, 0.7437], ["N", 0.402, 0.8225, 0.5822], ["Y", 0.7614, 0.1597, 0.6625], ["Y", 0.8863, 0.06, 0.7139], ["Ca", 0.9842, 0.2806, 0.7656], ["O", 0.6668, 0.322, 0.959], ["Ca", 0.6384, 0.9369, 0.774], ["O", 0.523, 0.5401, 0.9591], ["Ca", 0.6312, 0.9172, 0.6065], ["O", 0.3801, 0.8218, 0.9091], ["N", 0.1588, 0.9915, 0.9731], ["Ca", 0.0243, 0.4624, 0.8259], ["Y", 0.8651, 0.4963, 0.9426], ["O", 0.5156, 0.3703, 0.6375], ["O", 0.5546, 0.3059, 0.8236], ["Y", 0.4133, 0.4829, 0.6606], ["O", 0.47, 0.3561, 0.8866], ["Ca", 0.2699, 0.851, 0.9457], ["Ca", 0.6631, 0.0993, 0.9461], ["Y", 0.1369, 0.4299, 0.9394], ["Ca", 0.9878, 0.1128, 0.8267], ["O", 0.681, 0.9048, 0.692], ["Ca", 0.6034, 0.5919, 0.8841], ["O", 0.7754, 0.1421, 0.5866], ["O", 0.4874, 0.0171, 0.8473], ["Y", 0.5596, 0.9347, 0.8787], ["O", 0.922, 0.5705, 0.8017], ["N", 0.2224, 0.2634, 0.8372], ["O", 0.0571, 0.1138, 0.5869], ["O", 0.1042, 0.6556, 0.8549], ["N", 0.2383, 0.257, 0.8109], ["O", 0.6612, 0.1336, 0.9021], ["Ca", 0.3825, 0.619, 0.773], ["Y", 0.5659, 0.1256, 0.7448], ["Ca", 0.7109, 0.1548, 0.8276], ["Ca", 0.4197, 0.1441, 0.6637], ["Y", 0.9776, 0.2493, 0.6064], ["O", 0.2019, 0.3617, 0.6342], ["O", 0.2804, 0.9255, 0.6888], ["N", 0.5269, 0.705, 0.639]]}, "structure_after_r2scan": {"lattice_angstrom": [[9.567, 5.524, 0.0], [-9.567, 5.524, 0.0], [0.0, 0.0, 51.062]], "sites_fractional": [["Ga", 0.0177, 0.4973, 0.5514], ["Ga", 0.1482, 0.8272, 0.5517], ["Ga", 0.0123, 0.0279, 0.5505], ["Ga", 0.1645, 0.3406, 0.5465], ["Ga", 0.344, 0.6986, 0.5499], ["Ga", 0.3505, 0.1615, 0.5517], ["Ga", 0.4821, 0.4919, 0.5502], ["Ga", 0.6796, 0.8301, 0.5503], ["Ga", 0.4838, 0.9808, 0.5522], ["Ga", 0.6749, 0.3557, 0.5511], ["Ga", 0.841, 0.6723, 0.5457], ["Ga", 0.8146, 0.1608, 0.5503], ["N", 0.1669, 0.6717, 0.5368], ["N", 0.3242, 0.988, 0.537], ["N", 0.1848, 0.1809, 0.5376], ["N", 0.3288, 0.5138, 0.5375], ["N", 0.5204, 0.8409, 0.5353], ["N", 0.5023, 0.3382, 0.5374], ["N", 0.6625, 0.6555, 0.5378], ["N", 0.8366, 0.0059, 0.5378], ["N", 0.6521, 0.1695, 0.5393], ["N", 0.8498, 0.5079, 0.5373], ["N", 0.9959, 0.849, 0.5364], ["N", 0.9899, 0.322, 0.5362], ["Ga", 0.1666, 0.6676, 0.4991], ["Ga", 0.3322, 0.9979, 0.4993], ["Ga", 0.1698, 0.1678, 0.4989], ["Ga", 0.3334, 0.5031, 0.4987], ["Ga", 0.5028, 0.8349, 0.4982], ["Ga", 0.5001, 0.3334, 0.4992], ["Ga", 0.6651, 0.6653, 0.4987], ["Ga", 0.8338, 0.0008, 0.4992], ["Ga", 0.663, 0.1662, 0.5], ["Ga", 0.8357, 0.4999, 0.4987], ["Ga", 0.0013, 0.8366, 0.4983], ["Ga", 0.9976, 0.3317, 0.4982], ["N", 0.0, 0.5, 0.4861], ["N", 0.1667, 0.8333, 0.4861], ["N", 0.0, 0.0, 0.4861], ["N", 0.1667, 0.3333, 0.4861], ["N", 0.3333, 0.6667, 0.4861], ["N", 0.3333, 0.1667, 0.4861], ["N", 0.5, 0.5, 0.4861], ["N", 0.6667, 0.8333, 0.4861], ["N", 0.5, 0.0, 0.4861], ["N", 0.6667, 0.3333, 0.4861], ["N", 0.8333, 0.6667, 0.4861], ["N", 0.8333, 0.1667, 0.4861], ["Ga", 0.0, 0.5, 0.4478], ["Ga", 0.1667, 0.8333, 0.4478], ["Ga", 0.0, 0.0, 0.4478], ["Ga", 0.1667, 0.3333, 0.4478], ["Ga", 0.3333, 0.6667, 0.4478], ["Ga", 0.3333, 0.1667, 0.4478], ["Ga", 0.5, 0.5, 0.4478], ["Ga", 0.6667, 0.8333, 0.4478], ["Ga", 0.5, 0.0, 0.4478], ["Ga", 0.6667, 0.3333, 0.4478], ["Ga", 0.8333, 0.6667, 0.4478], ["Ga", 0.8333, 0.1667, 0.4478], ["N", 0.1667, 0.6667, 0.4352], ["N", 0.3333, 1.0, 0.4352], ["N", 0.1667, 0.1667, 0.4352], ["N", 0.3333, 0.5, 0.4352], ["N", 0.5, 0.8333, 0.4352], ["N", 0.5, 0.3333, 0.4352], ["N", 0.6667, 0.6667, 0.4352], ["N", 0.8333, 1.0, 0.4352], ["N", 0.6667, 0.1667, 0.4352], ["N", 0.8333, 0.5, 0.4352], ["N", 0.0, 0.8333, 0.4352], ["N", 1.0, 0.3333, 0.4352], ["Ga", 0.1667, 0.6667, 0.3969], ["Ga", 0.3333, 1.0, 0.3969], ["Ga", 0.1667, 0.1667, 0.3969], ["Ga", 0.3333, 0.5, 0.3969], ["Ga", 0.5, 0.8333, 0.3969], ["Ga", 0.5, 0.3333, 0.3969], ["Ga", 0.6667, 0.6667, 0.3969], ["Ga", 0.8333, 1.0, 0.3969], ["Ga", 0.6667, 0.1667, 0.3969], ["Ga", 0.8333, 0.5, 0.3969], ["Ga", 0.0, 0.8333, 0.3969], ["Ga", 1.0, 0.3333, 0.3969], ["N", 0.0, 0.5, 0.3844], ["N", 0.1667, 0.8333, 0.3844], ["N", 0.0, 0.0, 0.3844], ["N", 0.1667, 0.3333, 0.3844], ["N", 0.3333, 0.6667, 0.3844], ["N", 0.3333, 0.1667, 0.3844], ["N", 0.5, 0.5, 0.3844], ["N", 0.6667, 0.8333, 0.3844], ["N", 0.5, 0.0, 0.3844], ["N", 0.6667, 0.3333, 0.3844], ["N", 0.8333, 0.6667, 0.3844], ["N", 0.8333, 0.1667, 0.3844], ["Ga", 0.0, 0.5, 0.346], ["Ga", 0.1667, 0.8333, 0.346], ["Ga", 0.0, 0.0, 0.346], ["Ga", 0.1667, 0.3333, 0.346], ["Ga", 0.3333, 0.6667, 0.346], ["Ga", 0.3333, 0.1667, 0.346], ["Ga", 0.5, 0.5, 0.346], ["Ga", 0.6667, 0.8333, 0.346], ["Ga", 0.5, 0.0, 0.346], ["Ga", 0.6667, 0.3333, 0.346], ["Ga", 0.8333, 0.6667, 0.346], ["Ga", 0.8333, 0.1667, 0.346], ["N", 0.1667, 0.6667, 0.3335], ["N", 0.3333, 1.0, 0.3335], ["N", 0.1667, 0.1667, 0.3335], ["N", 0.3333, 0.5, 0.3335], ["N", 0.5, 0.8333, 0.3335], ["N", 0.5, 0.3333, 0.3335], ["N", 0.6667, 0.6667, 0.3335], ["N", 0.8333, 1.0, 0.3335], ["N", 0.6667, 0.1667, 0.3335], ["N", 0.8333, 0.5, 0.3335], ["N", 0.0, 0.8333, 0.3335], ["N", 1.0, 0.3333, 0.3335], ["H", 0.3333, 1.0, 0.3135], ["H", 0.1667, 0.1667, 0.3135], ["H", 0.3333, 0.5, 0.3135], ["H", 0.5, 0.8333, 0.3135], ["H", 0.6667, 0.6667, 0.3135], ["H", 0.6667, 0.1667, 0.3135], ["H", 0.8333, 0.5, 0.3135], ["H", 0.0, 0.8333, 0.3135], ["H", 1.0, 0.3333, 0.3135], ["Ga", 0.9978, 0.494, 0.0006], ["Ga", 0.1606, 0.8479, 0.0005], ["Ga", 0.0166, 0.9956, 0.0016], ["Ga", 0.1644, 0.3247, 0.0005], ["Ga", 0.3231, 0.6631, 0.9977], ["Ga", 0.3109, 0.1426, 0.9982], ["Ga", 0.5003, 0.504, 0.9963], ["Ga", 0.6766, 0.8456, 0.994], ["Ga", 0.4904, 0.989, 0.9998], ["Ga", 0.6592, 0.3245, 0.9971], ["Ga", 0.8378, 0.6604, 0.0011], ["Ga", 0.839, 0.166, 0.0062], ["N", 0.1606, 0.6711, 0.0111], ["N", 0.3355, 0.9976, 0.0146], ["N", 0.1679, 0.167, 0.0152], ["N", 0.3312, 0.4991, 0.0106], ["N", 0.5, 0.8261, 0.0106], ["N", 0.4902, 0.3255, 0.0083], ["N", 0.6694, 0.6689, 0.0099], ["N", 0.843, 0.9996, 0.0119], ["N", 0.665, 0.1601, 0.0109], ["N", 0.8257, 0.4871, 0.0124], ["N", 0.9923, 0.8247, 0.0156], ["N", 0.0036, 0.3328, 0.0144], ["Ga", 0.1666, 0.6685, 0.05], ["Ga", 0.3336, 0.0002, 0.0516], ["Ga", 0.1675, 0.1672, 0.052], ["Ga", 0.3339, 0.5005, 0.0496], ["Ga", 0.5003, 0.8316, 0.0494], ["Ga", 0.4974, 0.3321, 0.0488], ["Ga", 0.6668, 0.6676, 0.0491], ["Ga", 0.8341, 0.9971, 0.0509], ["Ga", 0.6645, 0.1662, 0.0507], ["Ga", 0.832, 0.4982, 0.0506], ["Ga", 0.9992, 0.832, 0.0525], ["Ga", 0.0022, 0.3347, 0.0521], ["N", 0.0, 0.5, 0.0634], ["N", 0.1667, 0.8333, 0.0634], ["N", 0.0, 0.0, 0.0634], ["N", 0.1667, 0.3333, 0.0634], ["N", 0.3333, 0.6667, 0.0634], ["N", 0.3333, 0.1667, 0.0634], ["N", 0.5, 0.5, 0.0634], ["N", 0.6667, 0.8333, 0.0634], ["N", 0.5, 0.0, 0.0634], ["N", 0.6667, 0.3333, 0.0634], ["N", 0.8333, 0.6667, 0.0634], ["N", 0.8333, 0.1667, 0.0634], ["Ga", 0.0, 0.5, 0.1017], ["Ga", 0.1667, 0.8333, 0.1017], ["Ga", 0.0, 0.0, 0.1017], ["Ga", 0.1667, 0.3333, 0.1017], ["Ga", 0.3333, 0.6667, 0.1017], ["Ga", 0.3333, 0.1667, 0.1017], ["Ga", 0.5, 0.5, 0.1017], ["Ga", 0.6667, 0.8333, 0.1017], ["Ga", 0.5, 0.0, 0.1017], ["Ga", 0.6667, 0.3333, 0.1017], ["Ga", 0.8333, 0.6667, 0.1017], ["Ga", 0.8333, 0.1667, 0.1017], ["N", 0.1667, 0.6667, 0.1143], ["N", 0.3333, 1.0, 0.1143], ["N", 0.1667, 0.1667, 0.1143], ["N", 0.3333, 0.5, 0.1143], ["N", 0.5, 0.8333, 0.1143], ["N", 0.5, 0.3333, 0.1143], ["N", 0.6667, 0.6667, 0.1143], ["N", 0.8333, 1.0, 0.1143], ["N", 0.6667, 0.1667, 0.1143], ["N", 0.8333, 0.5, 0.1143], ["N", 0.0, 0.8333, 0.1143], ["N", 1.0, 0.3333, 0.1143], ["Ga", 0.1667, 0.6667, 0.1526], ["Ga", 0.3333, 1.0, 0.1526], ["Ga", 0.1667, 0.1667, 0.1526], ["Ga", 0.3333, 0.5, 0.1526], ["Ga", 0.5, 0.8333, 0.1526], ["Ga", 0.5, 0.3333, 0.1526], ["Ga", 0.6667, 0.6667, 0.1526], ["Ga", 0.8333, 1.0, 0.1526], ["Ga", 0.6667, 0.1667, 0.1526], ["Ga", 0.8333, 0.5, 0.1526], ["Ga", 0.0, 0.8333, 0.1526], ["Ga", 1.0, 0.3333, 0.1526], ["N", 0.0, 0.5, 0.1651], ["N", 0.1667, 0.8333, 0.1651], ["N", 0.0, 0.0, 0.1651], ["N", 0.1667, 0.3333, 0.1651], ["N", 0.3333, 0.6667, 0.1651], ["N", 0.3333, 0.1667, 0.1651], ["N", 0.5, 0.5, 0.1651], ["N", 0.6667, 0.8333, 0.1651], ["N", 0.5, 0.0, 0.1651], ["N", 0.6667, 0.3333, 0.1651], ["N", 0.8333, 0.6667, 0.1651], ["N", 0.8333, 0.1667, 0.1651], ["Ga", 0.0, 0.5, 0.2035], ["Ga", 0.1667, 0.8333, 0.2035], ["Ga", 0.0, 0.0, 0.2035], ["Ga", 0.1667, 0.3333, 0.2035], ["Ga", 0.3333, 0.6667, 0.2035], ["Ga", 0.3333, 0.1667, 0.2035], ["Ga", 0.5, 0.5, 0.2035], ["Ga", 0.6667, 0.8333, 0.2035], ["Ga", 0.5, 0.0, 0.2035], ["Ga", 0.6667, 0.3333, 0.2035], ["Ga", 0.8333, 0.6667, 0.2035], ["Ga", 0.8333, 0.1667, 0.2035], ["N", 0.1667, 0.6667, 0.216], ["N", 0.3333, 1.0, 0.216], ["N", 0.1667, 0.1667, 0.216], ["N", 0.3333, 0.5, 0.216], ["N", 0.5, 0.8333, 0.216], ["N", 0.5, 0.3333, 0.216], ["N", 0.6667, 0.6667, 0.216], ["N", 0.8333, 1.0, 0.216], ["N", 0.6667, 0.1667, 0.216], ["N", 0.8333, 0.5, 0.216], ["N", 0.0, 0.8333, 0.216], ["N", 1.0, 0.3333, 0.216], ["H", 0.3333, 1.0, 0.236], ["H", 0.1667, 0.1667, 0.236], ["H", 0.3333, 0.5, 0.236], ["H", 0.5, 0.8333, 0.236], ["H", 0.6667, 0.6667, 0.236], ["H", 0.6667, 0.1667, 0.236], ["H", 0.8333, 0.5, 0.236], ["H", 0.0, 0.8333, 0.236], ["H", 1.0, 0.3333, 0.236], ["O", 0.673, 0.3605, 0.7436], ["Y", 0.4006, 0.8002, 0.66], ["Ca", 0.0766, 0.957, 0.7812], ["Ca", 0.6846, 0.8009, 0.8331], ["O", 0.7259, 0.5425, 0.9156], ["O", 0.523, 0.0278, 0.6401], ["O", 0.3914, 0.485, 0.7391], ["O", 0.9876, 0.4689, 0.911], ["Y", 0.2766, 0.9133, 0.6065], ["Ca", 0.5748, 0.2475, 0.8693], ["Y", 0.7291, 0.8075, 0.6607], ["O", 0.9111, 0.8861, 0.812], ["Y", 0.7262, 0.482, 0.6629], ["O", 0.8344, 0.0201, 0.6382], ["Y", 0.5012, 0.7009, 0.7156], ["Ca", 0.4175, 0.4026, 0.829], ["N", 0.7168, 0.8988, 0.9575], ["O", 0.1945, 0.0451, 0.635], ["Ca", 0.8742, 0.2269, 0.8866], ["O", 0.2026, 0.7197, 0.6379], ["Ca", 0.2341, 0.2758, 0.8838], ["N", 0.0655, 0.4621, 0.5858], ["Ca", 0.0817, 0.1499, 0.6619], ["O", 0.8872, 0.6629, 0.9661], ["O", 0.4572, 0.9797, 0.9644], ["O", 0.8462, 0.3356, 0.6348], ["Ca", 0.5143, 0.3674, 0.9335], ["O", 0.3693, 0.1697, 0.7381], ["O", 0.8148, 0.3407, 0.857], ["O", 0.4176, 0.4621, 0.5857], ["O", 0.7248, 0.8099, 0.5853], ["O", 0.9806, 0.9565, 0.6893], ["O", 0.8289, 0.6918, 0.6377], ["Ca", 0.6269, 0.5836, 0.6058], ["O", 0.7636, 0.0242, 0.8539], ["Ca", 0.5089, 0.3852, 0.7179], ["O", 0.6432, 0.2751, 0.6829], ["Ca", 0.9496, 0.572, 0.6048], ["Ca", 0.2961, 0.5871, 0.605], ["O", 0.1327, 0.2736, 0.9659], ["Ca", 0.0914, 0.6652, 0.7743], ["O", 0.7151, 0.439, 0.5857], ["Ca", 0.0599, 0.8013, 0.6644], ["O", 0.2814, 0.6488, 0.9617], ["Y", 0.2715, 0.6313, 0.8833], ["O", 0.0745, 0.1561, 0.7409], ["Ca", 0.8944, 0.5441, 0.8787], ["N", 0.0712, 0.7983, 0.5867], ["Ca", 0.8572, 0.3933, 0.7159], ["O", 0.6087, 0.5721, 0.6843], ["N", 0.3134, 0.6068, 0.6875], ["O", 0.9347, 0.5658, 0.6804], ["Ca", 0.9487, 0.9056, 0.6068], ["O", 0.0462, 0.2163, 0.9116], ["O", 0.0626, 0.4898, 0.7396], ["Ca", 0.0175, 0.074, 0.9449], ["Ca", 0.368, 0.0903, 0.8179], ["Ca", 0.6903, 0.3966, 0.7903], ["N", 0.4772, 0.7035, 0.8634], ["Ca", 0.6208, 0.2323, 0.6067], ["Y", 0.172, 0.021, 0.7172], ["Ca", 0.7434, 0.7074, 0.946], ["Y", 0.3009, 0.2469, 0.6079], ["O", 0.3053, 0.5013, 0.9106], ["N", 0.4405, 0.81, 0.7428], ["O", 0.1167, 0.8522, 0.7443], ["O", 0.5308, 0.7975, 0.8035], ["Ca", 0.3322, 0.7759, 0.8246], ["Ca", 0.0664, 0.4811, 0.662], ["Ca", 0.1819, 0.3945, 0.7149], ["N", 0.3923, 0.1381, 0.5872], ["O", 0.5658, 0.1219, 0.7856], ["Ca", 0.4609, 0.6955, 0.9384], ["O", 0.1765, 0.8619, 0.8063], ["Ca", 0.2877, 0.2772, 0.7653], ["O", 0.982, 0.437, 0.9665], ["Y", 0.9709, 0.739, 0.8291], ["O", 0.3002, 0.2744, 0.6857], ["Ca", 0.2252, 0.7434, 0.7203], ["O", 0.9028, 0.2359, 0.8056], ["N", 0.9465, 0.2473, 0.688], ["O", 0.2019, 0.5836, 0.799], ["O", 0.7893, 0.6593, 0.8561], ["O", 0.7679, 0.1364, 0.7417], ["N", 0.3974, 0.8251, 0.5819], ["Y", 0.7455, 0.1554, 0.6628], ["Y", 0.8721, 0.0622, 0.7139], ["Ca", 0.9687, 0.2817, 0.7654], ["O", 0.66, 0.3128, 0.96], ["Ca", 0.6231, 0.9486, 0.7729], ["O", 0.5226, 0.5369, 0.9597], ["Ca", 0.6255, 0.9175, 0.6072], ["O", 0.3784, 0.81, 0.9089], ["N", 0.1581, 0.9917, 0.9736], ["Ca", 0.0114, 0.4546, 0.8255], ["Y", 0.8529, 0.4839, 0.9425], ["O", 0.5047, 0.3681, 0.6368], ["O", 0.5525, 0.3092, 0.8265], ["Y", 0.4003, 0.4815, 0.6611], ["O", 0.459, 0.3428, 0.8893], ["Ca", 0.271, 0.8439, 0.9438], ["Ca", 0.6561, 0.0878, 0.9453], ["Y", 0.1251, 0.4177, 0.9376], ["Ca", 0.9784, 0.1044, 0.8273], ["O", 0.6628, 0.9066, 0.6904], ["Ca", 0.5998, 0.5806, 0.8822], ["O", 0.7686, 0.1418, 0.5865], ["O", 0.477, 0.0179, 0.8488], ["Y", 0.5589, 0.9349, 0.8778], ["O", 0.9092, 0.5637, 0.8022], ["N", 0.2162, 0.2048, 0.8367], ["O", 0.0511, 0.1191, 0.586], ["O", 0.1061, 0.6468, 0.8551], ["N", 0.2245, 0.2067, 0.8081], ["O", 0.6571, 0.1279, 0.9025], ["Ca", 0.3855, 0.628, 0.7752], ["Y", 0.5513, 0.1368, 0.7447], ["Ca", 0.6972, 0.1535, 0.8265], ["Ca", 0.4035, 0.1425, 0.6647], ["Y", 0.9697, 0.2569, 0.6068], ["O", 0.19, 0.3604, 0.6334], ["O", 0.2614, 0.9246, 0.6893], ["N", 0.5167, 0.7047, 0.6385]]}, "definitions": "The barrier for holes is the channel's valence edge less the insulator's, and that for electrons is the insulator's conduction edge less the channel's. By our own rule, the glass's valence edge passes over one filled level for every 20 anions, which in oxides usually puts it 0.2 to 0.7 eV under the highest, and with nitrogen can put it further. Its conduction edge passes over up to as many empty levels that are spread over fewer than ten atoms.", "run_times": ["r²SCAN and HSE06 on the channel's crystal (4 atoms): 11 s on 16 vCPUs (Intel Xeon).", "melt, quench and vibrations of the glass with PET-MAD, 6 runs (108 atoms): 2,046 to 4,787 s each on 4 vCPUs (AMD EPYC).", "r²SCAN relaxation of the glass in the DFT code, 6 runs (108 atoms): 193 to 735 s each on 16 vCPUs (Intel Xeon).", "levels of the glass in the DFT code, once with HSE06 and twice with dielectric-dependent PBE0, 6 runs (108 atoms): 384 to 557 s each on 16 vCPUs (Intel Xeon).", "melt and quench of the insulator on the channel with PET-MAD, 10 runs (291 atoms): 634 to 2,072 s each on 16 vCPUs (AMD EPYC, Intel Xeon).", "r²SCAN relaxation of the stack in the DFT code, 10 runs (381 atoms): 616 to 2,050 s each on 16 vCPUs (AMD EPYC, Intel Xeon)."]}